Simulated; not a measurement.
{"formula": "Ce2O3", "space_group": "Ia-3", "property": "Bader charges", "method": {"name": "r²SCAN+U (U = 1 eV on Ce), with Bader's analysis of the density", "program": "our DFT code", "known_error": "In our tests on over 100 crystals, our DFT code's and VASP's mean charges of an element differed by 0.01 e in the median, and by about 0.3 e at most, in perchlorates, where our DFT code's match a calculation with all the electrons."}, "notes": ["A Bader charge is not an oxidation state: in a salt it's usually smaller, and in an alloy it also counts how the atoms share the space.", "Our own script averages the atoms' charges, and gives any maximum of the density on a bond between two like atoms of a non-metal or metalloid to those atoms.", "The remaining notes are on the crystal's structure and ground state.", "In our tests on UO₂, CeO₂ and CeF₃, the gap in r²SCAN+U was about 1 to 3 eV too narrow (against the measured gaps in Chen and Kaltsoyannis, J. Phys. Chem. C 126, 11426, 2022; Lukens et al., Chemical Science, 2023; and Itoh et al., Journal of Luminescence, 2009).", "r²SCAN+U can choose the wrong magnetic order, or give one to a crystal that really has none."], "caution": "The crystal's structure or ground state is in some doubt; see the notes after the results.", "structure": {"cell": {"a": 11.23}, "sites": [["Ce", "8a", 0, 0, 0], ["Ce", "24d", 0.279, 0, 0.25], ["O", "48e", 0.101, 0.1394, 0.6292]], "relaxed_in": "r²SCAN+U (U = 1 eV on Ce)", "starting_structure": "a calculated one from the Materials Project"}, "values": {"mean_charges_e": {"Ce": 2.09, "O": -1.39}, "mean_basin_volumes_Å3": {"Ce": 19.3, "O": 16.6}}, "ground_state": {"method": "r²SCAN+U", "program": "our DFT code", "energy_above_hull_meV_per_atom": 0, "magnetic_order": "ferromagnetic", "kind_of_order_is_decided_in_this_method": false}, "notes_on_the_results": {"notes": ["The remaining notes are on the crystal's structure and ground state.", "The magnetic order is undecided, since the lowest states are too close to rank with confidence.", "The electrons with a U may settle in several states, and the search for others didn't end, so a lower one may have been missed."]}, "run_times": {"this_property": ["Our DFT code, r²SCAN+U single point with Bader charges (40 atoms, 4×4×4 k-mesh, spin-polarised): 1.7 min on 16 vCPUs (AMD EPYC)."]}}